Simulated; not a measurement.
{"formula": "Mn2VO5", "space_group": "C2/c", "property": "band gap and magnetic moments under pressure", "method": {"name": "r²SCAN+U (U = 1.7 eV on Mn and 1 eV on V), from cells of slightly less and more volume with the shape and atoms relaxed, at 0 K", "program": "dft", "known_error": "In our tests of r²SCAN on nine mostly stiff crystals without moments, the gap's dE/d ln V was on average 1.0 eV from the measured one and its dE/dP 7 meV per GPa, though a soft crystal's error per GPa can be many times that, and those tests say nothing of a magnet's slopes."}, "notes": ["The remaining notes are on the crystal's structure and ground state.", "In our tests on oxides, the gap in r²SCAN with a U missed measured ones by 0.5 eV on average, and was about as often too wide as too narrow.", "r²SCAN+U can choose the wrong magnetic order, or give one to a crystal that really has none."], "caution": "Some of these results are doubtful; see the notes after them.", "values": {"gap_slope_with_pressure_meV_per_GPa": null, "gap_slope_with_log_volume_eV": null, "least_direct_gap_slope_with_log_volume_eV": -3.93, "log_moment_slope_with_log_volume": 0.25, "hydrostatic_bulk_modulus_GPa": 109}, "structure": {"cell": {"a": 7.706, "b": 8.265, "c": 7.169, "beta": 120.38}, "sites": [["Mn", "4a", 0, 0, 0], ["Mn", "4c", 0.25, 0.25, 0], ["V", "4e", 0, 0.3857, 0.25], ["O", "4e", 0, 0.9052, 0.25], ["O", "8f", 0.0181, 0.2627, 0.072], ["O", "8f", 0.2086, 0.4884, 0.8657]], "relaxed_in": "r²SCAN+U (U = 1.7 eV on Mn and 1 eV on V)", "starting_structure": "a calculated one from the Alexandria database"}, "ground_state": {"method": "r²SCAN+U", "program": "dft", "energy_above_hull_meV_per_atom": 35, "band_gap_eV": 0.85, "magnetic_order": "antiferromagnetic"}, "notes_on_the_results": {"notes": ["With 2% less and more volume (steps of 0.02 in ln V), and the shape and atoms relaxed, in the same magnetic order, the pressure changes by +2.25 and −2.12 GPa, which is a bulk modulus of 109 GPa. Each 1% of volume changes a by 0.16%, b by 0.34% and c by 0.41%, and the angles too.", "The r²SCAN+U gap changes by +47 meV when squeezed and by −70 meV when stretched. Those make no single slope. The squeezed side alone gives a dE/d ln V of −2.33 eV and the stretched side −3.51, and neither counts as a result.", "The least direct gap changes by +80 meV when squeezed and by −77 meV when stretched, so its dE/d ln V is −3.93 eV and its dE/dP is 36.0 meV per GPa.", "The integral of the spin density's size, which is 1.12 μB per atom, changes by −0.49% when squeezed and by +0.51% when stretched, so d ln m/d ln V is 0.25."]}, "run_times": {"this_property": ["r²SCAN+U relaxation in a fixed cell, 7 runs (16 atoms, 180 k-points, spin-polarised): from 28 s (2 steps) to 76 s (5 steps) on 16 vCPUs (AMD EPYC), summing to 6.2 min.", "r²SCAN+U single point with band energies, 3 runs (16 atoms, 180 k-points, bands at 98 k-points, spin-polarised): 26 to 29 s each on 16 vCPUs (AMD EPYC), summing to 83 s.", "Together these used 2.0 vCPU-hours."]}}